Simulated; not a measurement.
{"formula": "LaRh6SiAs3", "space_group": "P-6m2", "property": "orbital make-up of the electronic states", "method": {"name": "r²SCAN, with Löwdin's projections of the states", "program": "our DFT code", "known_error": "In our tests on 61 crystals, our DFT code and VASP agreed within 0.05 eV on a centre and 1 point on a share nine times in ten, but another choice of orbitals often changes a share by 10 to 60% of itself, and typically moves a centre by 0.1 eV, or by 0.3 for an early metal's d and 0.7 for a metal's p."}, "notes": ["Our DFT code projects the states on free atoms' orbitals, made orthogonal by Löwdin's method, and our own script averages over energy, so counts and shares are approximate.", "A shell's centre is the mean energy of the middle 80% of its filled states, over all its element's atoms, and its marks are the means around their 10% and 90% points. Its count includes its share of the bonds, so a formally empty shell has one too.", "Energies are from the Fermi level, and states are counted down to −12 eV, or −17 for La 5d, Si 3p, As 4s and As 4p. A shell may have gaps between its marks, so its centre is a mean and needn't be a level. Weight in a distant band can pull a mark far out, and the centre too.", "Densities of states are of both spins, and are converged to about 5%, except beside narrow peaks and in dips. Those at the Fermi level are averaged over about 0.1 eV, so beside a steep edge they take in its tail.", "The rest of the states lies in shells that aren't named, such as most elements' outer s, or in no orbital, as between the atoms. Most metals' empty p shells aren't projected on, so their neighbours' counts and shares take in part of that weight.", "The d shell of La is wide enough to take in part of the neighbours' states, so its weight in the filled states and at the Fermi level can be too high.", "The f shell of La is empty in the free atom, so its count is mixed in from other states, and its weight in the filled states and at the Fermi level depends much on the projection."], "structure": {"cell": {"a": 7.165, "c": 3.853}, "sites": [["La", "1a", 0, 0, 0], ["Rh", "3j", 0.5313, 0.4687, 0], ["Rh", "3k", 0.2036, 0.7964, 0.5], ["Si", "1c", "1/3", "2/3", 0], ["As", "3k", 0.8069, 0.1931, 0.5]], "relaxed_in": "r²SCAN", "starting_structure": "a calculated one from the Open Quantum Materials Database"}, "values": {"filled_shells": {"La 5d": {"electrons_per_atom": 2.2, "centre_eV": -3.56, "lower_mark_eV": null, "upper_mark_eV": -0.9}, "La 4f": {"electrons_per_atom": 0.2, "centre_eV": -2.26, "lower_mark_eV": -5.2, "upper_mark_eV": -0.5}, "Rh 4d": {"electrons_per_atom": 8.3, "centre_eV": -3.01, "lower_mark_eV": -5.5, "upper_mark_eV": -1.2}, "Si 3p": {"electrons_per_atom": 2.6, "centre_eV": -4.82, "lower_mark_eV": -6.5, "upper_mark_eV": -2.0}, "As 4s": {"electrons_per_atom": 1.5, "centre_eV": -12.21, "lower_mark_eV": -13.5, "upper_mark_eV": -7.1}, "As 4p": {"electrons_per_atom": 3.3, "centre_eV": -4.83, "lower_mark_eV": -6.7, "upper_mark_eV": -1.7}}, "states_at_the_fermi_level_per_eV_per_atom": 0.48, "mean_states_per_eV_per_atom_in_ranges_from_the_fermi_level": {"−1.5 to 0 eV": 0.52, "−0.3 to 0 eV": 0.46, "0 to 0.3 eV": 0.46, "0 to 1.5 eV": 0.52}, "shares_at_the_fermi_level_percent": {"Rh 4d": 68, "As 4p": 16, "La 5d": 6, "Si 3p": 3, "As 4s": 2, "La 4f": 1, "the rest": 5}, "states_at_the_fermi_level_per_eV_per_atom_of_its_element": {"La 5d": 0.3, "La 4f": 0.054, "Rh 4d": 0.6, "Si 3p": 0.17, "As 4s": 0.035, "As 4p": 0.27}}, "ground_state": {"method": "r²SCAN", "program": "our DFT code", "energy_above_hull_meV_per_atom": 0, "magnetic_order": "none"}, "notes_on_the_results": {"notes": ["Part of La 5d lies far down, among the s bands, which pull its lower mark down to −9.5 eV, so that isn't given as a value.", "Within 1.5 eV of the Fermi level the density of states, per eV and atom and averaged over about 0.1 eV, is highest (1.23) at the lower end of that range. Within 1.5 eV of the Fermi level it is lowest (0.24) at +0.80 eV."]}, "run_times": {"this_property": ["Our DFT code, r²SCAN single point with density of states (11 atoms, 324 k-points, 2,057-point k-mesh for the density of states): 31 s on 16 vCPUs (AMD EPYC)."]}}